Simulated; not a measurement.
{"formula": "FeVSe2", "space_group": "P-4m2", "property": "Bader charges", "method": {"name": "r²SCAN+rVV10, with Bader's analysis of the density", "program": "our DFT code", "known_error": "In our tests on over 100 crystals, our DFT code's and VASP's mean charges of an element differed by 0.01 e in the median, and by about 0.3 e at most, in perchlorates, where our DFT code's match a calculation with all the electrons."}, "notes": ["A Bader charge is not an oxidation state: in a salt it's usually smaller, and in an alloy it also counts how the atoms share the space.", "Our own script averages the atoms' charges, and gives any maximum of the density on a bond between two like atoms of a non-metal or metalloid to those atoms.", "Electrons between the atoms, as in an electride, count as an atom's unless the density has a maximum there.", "The remaining notes are on the crystal's structure and ground state.", "Without a U, r²SCAN+rVV10 can turn an insulating sulfide or selenide with moments into a metal, as r²SCAN did GaV₄S₈ in our tests, though most such metals had no gap in HSE06 either.", "r²SCAN+rVV10 can give a metal moments that are too large, or that the real one lacks, and can choose the wrong order.", "r²SCAN puts the magnetic metals Cr, Fe and Co too low in energy beside many of their compounds, so this crystal's energy above the hull may be too high."], "caution": "The crystal's structure or ground state is in some doubt; see the notes after the results.", "values": {"mean_charges_e": {"Fe": 0.46, "V": 1.18, "Se": -0.82}, "mean_basin_volumes_Å3": {"Fe": 13.3, "V": 11.2, "Se": 29.1}}, "structure": {"cell": {"a": 3.73, "c": 5.943}, "sites": [["Fe", "1a", 0, 0, 0], ["V", "1b", 0.5, 0.5, 0], ["Se", "2g", 0, 0.5, 0.2695]], "relaxed_in": "r²SCAN+rVV10", "starting_structure": "a calculated one from the Alexandria database"}, "ground_state": {"method": "r²SCAN+rVV10", "program": "our DFT code", "energy_above_hull_meV_per_atom": 126, "magnetic_order": "ferrimagnetic", "kind_of_order_is_decided_in_this_method": false}, "notes_on_the_results": {"notes": ["The remaining notes are on the crystal's structure and ground state.", "The magnetic order is undecided, since the lowest states are too close to rank with confidence."]}, "run_times": {"this_property": ["Our DFT code, r²SCAN+rVV10 single point with Bader charges (4 atoms, 2,592 k-points, spin-polarised): 36 s on 16 vCPUs (AMD EPYC)."]}}